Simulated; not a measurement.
{"formula": "Rb2Zn3PuF12", "space_group": "C2/m", "property": "electric field gradients and quadrupole couplings", "method": {"name": "r²SCAN+U (U = 1 eV on Pu)", "program": "dft", "known_error": "In our tests on 74 crystals, none a known magnet or with a U, 83 quadrupole couplings lay typically 10% from the measured ones, but small ones can be far off, and in four salts with nearly degenerate d orbitals Fe's Mössbauer splittings were mostly 1.6 to 3 times too large."}, "notes": ["The gradients are for atoms at rest. Vzz is the tensor's principal value of largest size. A coupling is the size of eQVzz/h, for the isotope's tabulated quadrupole moment Q (Stone, IAEA, INDC(NDS)-0833, 2021). A site's number counts its element's sites in the structure's order.", "Spin–orbit coupling is left out, which can move the gradients at and beside Pu. In our tests it moved some heavy elements' by next to nothing, and Bi's in Bi₂Se₃ by over half.", "The gradients are those of the magnetic state, whose order, uneven filling of the orbitals or slight distortion can give a site a gradient or an asymmetry that the structure's symmetry forbids. Where it makes a site's atoms differ, the largest is given. An NQR line leaves out the hyperfine field of that order, which would split it.", "The remaining notes are on the crystal's structure and ground state.", "r²SCAN+U can choose the wrong magnetic order, or give one to a crystal that really has none."], "caution": "Some of these results are doubtful; see the notes after them.", "structure": {"cell": {"a": 11.737, "b": 7.468, "c": 7.043, "beta": 119.91}, "sites": [["Rb", "4i", 0.391, 0, 0.1019], ["Zn", "2a", 0, 0, 0], ["Zn", "4f", 0.25, 0.25, 0.5], ["Pu", "2c", 0, 0, 0.5], ["F", "4i", 0.1209, 0, 0.8675], ["F", "4i", 0.2467, 0, 0.5927], ["F", "8j", 0.0856, 0.1927, 0.2237], ["F", "8j", 0.1221, 0.2569, 0.6185]], "relaxed_in": "r²SCAN+U (U = 1 eV on Pu)", "starting_structure": "a calculated one from the Alexandria database"}, "values": {"sites": {"Rb": {"Vzz_1e21_V_per_m2": 2.37, "asymmetry": 0.09, "isotope": "87Rb", "quadrupole_coupling_size_MHz": 7.66, "highest_NQR_line_MHz": 3.84}, "Zn1": {"Vzz_1e21_V_per_m2": 4.1, "asymmetry": 0.09, "Vzz_axis": "at 73° to its shortest bond (to F)", "isotope": "67Zn", "quadrupole_coupling_size_MHz": 12.1, "highest_NQR_line_MHz": 3.62}, "Zn2": {"Vzz_1e21_V_per_m2": 4.25, "asymmetry": 0.54, "Vzz_axis": "at 67° to its shortest bond (to F)", "isotope": "67Zn", "quadrupole_coupling_size_MHz": 12.5, "highest_NQR_line_MHz": 3.57}, "Pu": {"Vzz_1e21_V_per_m2": null}, "F1": {"Vzz_1e21_V_per_m2": 6.82, "asymmetry": 0.89}, "F2": {"Vzz_1e21_V_per_m2": -4.51, "asymmetry": 0.96}, "F3": {"Vzz_1e21_V_per_m2": 6.63, "asymmetry": 0.13}, "F4": {"Vzz_1e21_V_per_m2": 7.04, "asymmetry": 0.97}}}, "ground_state": {"method": "r²SCAN+U", "program": "dft", "energy_above_hull_meV_per_atom": 61, "magnetic_order": "ferromagnetic", "kind_of_order_is_decided_in_this_method": false}, "notes_on_the_results": {"notes": ["In 10²¹ V/m², Vzz comes out as +85.2 (asymmetry 0.19) at Pu. That isn't given as a value, since the f shell may be partly filled, and this calculation can't be relied on for which of its orbitals are filled.", "Where the asymmetry is near 1, Vzz's sign and axis say little.", "The remaining notes are on the crystal's structure and ground state.", "The crystal's relaxation moved far from the starting structure.", "The crystal's relaxation began in space group R-3m with 18 atoms in the primitive cell, and didn't keep that symmetry.", "The ground state's moments on plutonium are the spins alone, without the orbital moments that spin–orbit coupling brings. The real moments on plutonium, and their order, may be quite different, or they may vanish.", "The magnetic order is undecided, since the lowest states are too close to rank with confidence.", "The electrons with a U may settle in several states, and this is the lowest that a search found in this cell."]}, "run_times": {"this_property": ["r²SCAN+U single point with electric field gradients (18 atoms, 180 k-points, spin-polarised): 47 s on 16 vCPUs (Intel Xeon)."]}}